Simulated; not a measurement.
{"material": "amorphous Dy₂Si₂O₇ on GaN", "family": "amorphous insulators on GaN and silicon carbide", "design": {"channel": "GaN", "host": "Dy", "guest": "Si", "share": 0.5, "nitrogen": 0}, "what": "one periodic stack of amorphous Dy₂Si₂O₇ and GaN(0001), with two interfaces", "formula": "Dy20Ga120H18N120O79Si20", "method": "Quenched from the melt with the learned potential PET-MAD, and partly relaxed in r²SCAN (our DFT code) with the channel's inner planes held. The barriers use this stack's line-up, HSE06 edges for the channel, and dielectric-dependent PBE0 edges for the vibrating glass. The channel is two mirrored halves, whose backs are capped with hydrogen and face each other across a gap.", "check_against_measurements": {"summary": "Barriers for holes were compared with 18 photoemission values from three groups, mostly of simple oxides on GaN. A change of insulator within one group's values was 0.63 eV off, against 1.03 eV for predicting no change, but among the metal oxides alone it was hardly better than predicting no change. Barriers for electrons failed the same check (1.6 eV off, no better than no change), and oxynitrides, the interface's own dipole and the other properties are unchecked.", "properties": {"barrier for holes": {"bar": "missed, with an error in a change of 0.63 eV, where 0.5 was allowed and predicting no change gives 1.03", "least_change_taken_as_resolved": "0.65 eV"}}, "failed": {"barrier for electrons": "an error in a change of 1.63 eV, against a bar of 0.50 and 1.60 for predicting no change"}}, "known_limit": "Against 12 measured cases on GaN and SiC, ten of this method's conduction edges were within about 0.8 eV, as often high as low. MgO's was about 3 eV too low, and that of an oxide of Al and Ti 1.5 eV too high. So a change in the barrier for electrons between insulators was no better than predicting none. Where our DFT code holds a lanthanide's 4f shell in the core, it uses pslibrary's PAW files with an added f projector. That projector was set by agreement with VASP, so a repeat in VASP isn't wholly independent.", "caveats": ["The learned potential treated Dy as Y. DFT has Dy with its 4f shell in the core, so the edges leave out any 4f levels.", "By our own rule, a cell is partly crystallised if its cations' strongest Bragg peak is over half a perfect crystal's. Glassy ones have 0.15 to 0.4 of it, and some lie between.", "The hybrid's gaps of these glasses can miss those of real films by about 2 eV either way. Silica's is 9.9 eV against a measured 8.9 (Afanas'ev and Stesmans, 2000), and MgO's barriers on GaN are 2.3 eV for holes and 0.1 for electrons, against a measured 1.2 and 2.8 (Supardan and colleagues, 2019)."], "against_photoemission": "This very pair wasn't compared. In the check's SiO₂ on GaN, the barrier for holes is within 0.1 eV of the median of 2 series of measurements (whose values span 1.2 eV). This design may miss by another amount.", "quench_ps": 13.8, "partly_crystallised": false, "strongest_bragg_peak_of_the_cations": 0.209, "barriers_ev": {"electrons": 3.143, "holes": 0.962}, "r2scan_gap_at_one_k_point_ev": 1.644, "largest_force_left_ev_angstrom": 0.069, "structure_from_learned_potential": {"lattice_angstrom": [[9.567, 5.524, 0.0], [-9.567, 5.524, 0.0], [0.0, 0.0, 46.005]], "sites_fractional": [["Ga", 0.9966, 0.5008, 0.6091], ["Ga", 0.1642, 0.8348, 0.6115], ["Ga", 0.9954, 0.9992, 0.6102], ["Ga", 0.1642, 0.3403, 0.6092], ["Ga", 0.3373, 0.6683, 0.6095], ["Ga", 0.332, 0.1688, 0.6031], ["Ga", 0.4952, 0.4981, 0.6085], ["Ga", 0.6654, 0.8398, 0.6102], ["Ga", 0.5015, 0.0033, 0.6147], ["Ga", 0.6676, 0.3363, 0.6088], ["Ga", 0.8312, 0.6706, 0.6092], ["Ga", 0.8338, 0.172, 0.6065], ["N", 0.1677, 0.6688, 0.5976], ["N", 0.3338, 0.0013, 0.5972], ["N", 0.1639, 0.1693, 0.5971], ["N", 0.3316, 0.5018, 0.5938], ["N", 0.4992, 0.8394, 0.5966], ["N", 0.5004, 0.3335, 0.5948], ["N", 0.6626, 0.6697, 0.597], ["N", 0.8321, 0.0019, 0.5945], ["N", 0.6625, 0.1673, 0.5964], ["N", 0.8315, 0.5041, 0.5946], ["N", 0.999, 0.8357, 0.5961], ["N", 0.9997, 0.3382, 0.5943], ["Ga", 0.1671, 0.6668, 0.5541], ["Ga", 0.334, 0.9981, 0.5536], ["Ga", 0.1645, 0.167, 0.553], ["Ga", 0.333, 0.5006, 0.5526], ["Ga", 0.5003, 0.8346, 0.5541], ["Ga", 0.5017, 0.3348, 0.5522], ["Ga", 0.6663, 0.6676, 0.5538], ["Ga", 0.8328, 0.9995, 0.5529], ["Ga", 0.665, 0.1659, 0.5537], ["Ga", 0.8334, 0.5007, 0.553], ["Ga", 1.0, 0.8335, 0.5537], ["Ga", 0.0002, 0.3344, 0.5526], ["N", 0.0, 0.5, 0.5395], ["N", 0.1667, 0.8333, 0.5395], ["N", 0.0, 0.0, 0.5395], ["N", 0.1667, 0.3333, 0.5395], ["N", 0.3333, 0.6667, 0.5395], ["N", 0.3333, 0.1667, 0.5395], ["N", 0.5, 0.5, 0.5395], ["N", 0.6667, 0.8333, 0.5395], ["N", 0.5, 0.0, 0.5395], ["N", 0.6667, 0.3333, 0.5395], ["N", 0.8333, 0.6667, 0.5395], ["N", 0.8333, 0.1667, 0.5395], ["Ga", 0.0, 0.5, 0.497], ["Ga", 0.1667, 0.8333, 0.497], ["Ga", 0.0, 0.0, 0.497], ["Ga", 0.1667, 0.3333, 0.497], ["Ga", 0.3333, 0.6667, 0.497], ["Ga", 0.3333, 0.1667, 0.497], ["Ga", 0.5, 0.5, 0.497], ["Ga", 0.6667, 0.8333, 0.497], ["Ga", 0.5, 0.0, 0.497], ["Ga", 0.6667, 0.3333, 0.497], ["Ga", 0.8333, 0.6667, 0.497], ["Ga", 0.8333, 0.1667, 0.497], ["N", 0.1667, 0.6667, 0.4831], ["N", 0.3333, 1.0, 0.4831], ["N", 0.1667, 0.1667, 0.4831], ["N", 0.3333, 0.5, 0.4831], ["N", 0.5, 0.8333, 0.4831], ["N", 0.5, 0.3333, 0.4831], ["N", 0.6667, 0.6667, 0.4831], ["N", 0.8333, 1.0, 0.4831], ["N", 0.6667, 0.1667, 0.4831], ["N", 0.8333, 0.5, 0.4831], ["N", 0.0, 0.8333, 0.4831], ["N", 1.0, 0.3333, 0.4831], ["Ga", 0.1667, 0.6667, 0.4405], ["Ga", 0.3333, 1.0, 0.4405], ["Ga", 0.1667, 0.1667, 0.4405], ["Ga", 0.3333, 0.5, 0.4405], ["Ga", 0.5, 0.8333, 0.4405], ["Ga", 0.5, 0.3333, 0.4405], ["Ga", 0.6667, 0.6667, 0.4405], ["Ga", 0.8333, 1.0, 0.4405], ["Ga", 0.6667, 0.1667, 0.4405], ["Ga", 0.8333, 0.5, 0.4405], ["Ga", 0.0, 0.8333, 0.4405], ["Ga", 1.0, 0.3333, 0.4405], ["N", 0.0, 0.5, 0.4266], ["N", 0.1667, 0.8333, 0.4266], ["N", 0.0, 0.0, 0.4266], ["N", 0.1667, 0.3333, 0.4266], ["N", 0.3333, 0.6667, 0.4266], ["N", 0.3333, 0.1667, 0.4266], ["N", 0.5, 0.5, 0.4266], ["N", 0.6667, 0.8333, 0.4266], ["N", 0.5, 0.0, 0.4266], ["N", 0.6667, 0.3333, 0.4266], ["N", 0.8333, 0.6667, 0.4266], ["N", 0.8333, 0.1667, 0.4266], ["Ga", 0.0, 0.5, 0.3841], ["Ga", 0.1667, 0.8333, 0.3841], ["Ga", 0.0, 0.0, 0.3841], ["Ga", 0.1667, 0.3333, 0.3841], ["Ga", 0.3333, 0.6667, 0.3841], ["Ga", 0.3333, 0.1667, 0.3841], ["Ga", 0.5, 0.5, 0.3841], ["Ga", 0.6667, 0.8333, 0.3841], ["Ga", 0.5, 0.0, 0.3841], ["Ga", 0.6667, 0.3333, 0.3841], ["Ga", 0.8333, 0.6667, 0.3841], ["Ga", 0.8333, 0.1667, 0.3841], ["N", 0.1667, 0.6667, 0.3701], ["N", 0.3333, 1.0, 0.3701], ["N", 0.1667, 0.1667, 0.3701], ["N", 0.3333, 0.5, 0.3701], ["N", 0.5, 0.8333, 0.3701], ["N", 0.5, 0.3333, 0.3701], ["N", 0.6667, 0.6667, 0.3701], ["N", 0.8333, 1.0, 0.3701], ["N", 0.6667, 0.1667, 0.3701], ["N", 0.8333, 0.5, 0.3701], ["N", 0.0, 0.8333, 0.3701], ["N", 1.0, 0.3333, 0.3701], ["H", 0.3333, 1.0, 0.348], ["H", 0.1667, 0.1667, 0.348], ["H", 0.3333, 0.5, 0.348], ["H", 0.5, 0.8333, 0.348], ["H", 0.6667, 0.6667, 0.348], ["H", 0.6667, 0.1667, 0.348], ["H", 0.8333, 0.5, 0.348], ["H", 0.0, 0.8333, 0.348], ["H", 1.0, 0.3333, 0.348], ["Ga", 0.9994, 0.4988, 0.0025], ["Ga", 0.1672, 0.834, 0.0008], ["Ga", 0.999, 0.0007, 0.9988], ["Ga", 0.1643, 0.3388, 0.9989], ["Ga", 0.3375, 0.666, 0.9971], ["Ga", 0.3328, 0.1684, 0.0029], ["Ga", 0.4972, 0.4924, 0.9977], ["Ga", 0.6656, 0.8336, 0.9985], ["Ga", 0.4991, 0.9992, 0.003], ["Ga", 0.6702, 0.3317, 0.0011], ["Ga", 0.8317, 0.6611, 0.001], ["Ga", 0.8366, 0.1663, 0.9989], ["N", 0.1709, 0.6683, 0.013], ["N", 0.3318, 0.0009, 0.0152], ["N", 0.1659, 0.1696, 0.0131], ["N", 0.3365, 0.4997, 0.013], ["N", 0.4986, 0.8317, 0.014], ["N", 0.5021, 0.3327, 0.0139], ["N", 0.6631, 0.6625, 0.0118], ["N", 0.8324, 0.9966, 0.0138], ["N", 0.6678, 0.1646, 0.0142], ["N", 0.8331, 0.4991, 0.016], ["N", 0.9987, 0.8318, 0.0132], ["N", 0.9976, 0.3322, 0.0151], ["Ga", 0.1683, 0.6671, 0.056], ["Ga", 0.3331, 1.0, 0.0574], ["Ga", 0.1656, 0.1673, 0.0561], ["Ga", 0.3339, 0.5001, 0.0556], ["Ga", 0.4997, 0.832, 0.0563], ["Ga", 0.501, 0.3345, 0.0566], ["Ga", 0.6656, 0.6661, 0.0555], ["Ga", 0.833, 0.9994, 0.0559], ["Ga", 0.6679, 0.1668, 0.0566], ["Ga", 0.8335, 0.5, 0.0574], ["Ga", 0.9997, 0.8335, 0.0561], ["Ga", 0.9995, 0.3325, 0.0568], ["N", 0.0, 0.5, 0.0704], ["N", 0.1667, 0.8333, 0.0704], ["N", 0.0, 0.0, 0.0704], ["N", 0.1667, 0.3333, 0.0704], ["N", 0.3333, 0.6667, 0.0704], ["N", 0.3333, 0.1667, 0.0704], ["N", 0.5, 0.5, 0.0704], ["N", 0.6667, 0.8333, 0.0704], ["N", 0.5, 0.0, 0.0704], ["N", 0.6667, 0.3333, 0.0704], ["N", 0.8333, 0.6667, 0.0704], ["N", 0.8333, 0.1667, 0.0704], ["Ga", 0.0, 0.5, 0.1129], ["Ga", 0.1667, 0.8333, 0.1129], ["Ga", 0.0, 0.0, 0.1129], ["Ga", 0.1667, 0.3333, 0.1129], ["Ga", 0.3333, 0.6667, 0.1129], ["Ga", 0.3333, 0.1667, 0.1129], ["Ga", 0.5, 0.5, 0.1129], ["Ga", 0.6667, 0.8333, 0.1129], ["Ga", 0.5, 0.0, 0.1129], ["Ga", 0.6667, 0.3333, 0.1129], ["Ga", 0.8333, 0.6667, 0.1129], ["Ga", 0.8333, 0.1667, 0.1129], ["N", 0.1667, 0.6667, 0.1268], ["N", 0.3333, 1.0, 0.1268], ["N", 0.1667, 0.1667, 0.1268], ["N", 0.3333, 0.5, 0.1268], ["N", 0.5, 0.8333, 0.1268], ["N", 0.5, 0.3333, 0.1268], ["N", 0.6667, 0.6667, 0.1268], ["N", 0.8333, 1.0, 0.1268], ["N", 0.6667, 0.1667, 0.1268], ["N", 0.8333, 0.5, 0.1268], ["N", 0.0, 0.8333, 0.1268], ["N", 1.0, 0.3333, 0.1268], ["Ga", 0.1667, 0.6667, 0.1694], ["Ga", 0.3333, 1.0, 0.1694], ["Ga", 0.1667, 0.1667, 0.1694], ["Ga", 0.3333, 0.5, 0.1694], ["Ga", 0.5, 0.8333, 0.1694], ["Ga", 0.5, 0.3333, 0.1694], ["Ga", 0.6667, 0.6667, 0.1694], ["Ga", 0.8333, 1.0, 0.1694], ["Ga", 0.6667, 0.1667, 0.1694], ["Ga", 0.8333, 0.5, 0.1694], ["Ga", 0.0, 0.8333, 0.1694], ["Ga", 1.0, 0.3333, 0.1694], ["N", 0.0, 0.5, 0.1833], ["N", 0.1667, 0.8333, 0.1833], ["N", 0.0, 0.0, 0.1833], ["N", 0.1667, 0.3333, 0.1833], ["N", 0.3333, 0.6667, 0.1833], ["N", 0.3333, 0.1667, 0.1833], ["N", 0.5, 0.5, 0.1833], ["N", 0.6667, 0.8333, 0.1833], ["N", 0.5, 0.0, 0.1833], ["N", 0.6667, 0.3333, 0.1833], ["N", 0.8333, 0.6667, 0.1833], ["N", 0.8333, 0.1667, 0.1833], ["Ga", 0.0, 0.5, 0.2258], ["Ga", 0.1667, 0.8333, 0.2258], ["Ga", 0.0, 0.0, 0.2258], ["Ga", 0.1667, 0.3333, 0.2258], ["Ga", 0.3333, 0.6667, 0.2258], ["Ga", 0.3333, 0.1667, 0.2258], ["Ga", 0.5, 0.5, 0.2258], ["Ga", 0.6667, 0.8333, 0.2258], ["Ga", 0.5, 0.0, 0.2258], ["Ga", 0.6667, 0.3333, 0.2258], ["Ga", 0.8333, 0.6667, 0.2258], ["Ga", 0.8333, 0.1667, 0.2258], ["N", 0.1667, 0.6667, 0.2397], ["N", 0.3333, 1.0, 0.2397], ["N", 0.1667, 0.1667, 0.2397], ["N", 0.3333, 0.5, 0.2397], ["N", 0.5, 0.8333, 0.2397], ["N", 0.5, 0.3333, 0.2397], ["N", 0.6667, 0.6667, 0.2397], ["N", 0.8333, 1.0, 0.2397], ["N", 0.6667, 0.1667, 0.2397], ["N", 0.8333, 0.5, 0.2397], ["N", 0.0, 0.8333, 0.2397], ["N", 1.0, 0.3333, 0.2397], ["H", 0.3333, 1.0, 0.2619], ["H", 0.1667, 0.1667, 0.2619], ["H", 0.3333, 0.5, 0.2619], ["H", 0.5, 0.8333, 0.2619], ["H", 0.6667, 0.6667, 0.2619], ["H", 0.6667, 0.1667, 0.2619], ["H", 0.8333, 0.5, 0.2619], ["H", 0.0, 0.8333, 0.2619], ["H", 1.0, 0.3333, 0.2619], ["O", 0.1722, 0.3884, 0.6478], ["O", 0.4989, 0.0024, 0.6543], ["O", 0.6286, 0.365, 0.8194], ["Dy", 0.8392, 0.7224, 0.7038], ["O", 0.8211, 0.6358, 0.747], ["Si", 0.2867, 0.6628, 0.8696], ["O", 0.9831, 0.5121, 0.9626], ["O", 0.3424, 0.6541, 0.9576], ["Dy", 0.9219, 0.5987, 0.8732], ["O", 0.8003, 0.0542, 0.7496], ["O", 0.8374, 0.6345, 0.9603], ["O", 0.0085, 0.3332, 0.9071], ["Dy", 0.1415, 0.5151, 0.9313], ["O", 0.4756, 0.0053, 0.9621], ["Dy", 0.1801, 0.0422, 0.7336], ["O", 0.9619, 0.4527, 0.7354], ["Dy", 0.4837, 0.9829, 0.8294], ["O", 0.5929, 0.8371, 0.8969], ["Si", 0.2068, 0.0921, 0.8094], ["O", 0.3408, 0.4949, 0.6935], ["Si", 0.6628, 0.5244, 0.8285], ["O", 0.501, 0.9855, 0.7815], ["O", 0.0814, 0.0189, 0.834], ["O", 0.8189, 0.6447, 0.6493], ["O", 0.29, 0.0377, 0.6909], ["O", 0.1413, 0.3588, 0.9608], ["O", 0.33, 0.6186, 0.8994], ["Dy", 0.7273, 0.3952, 0.7376], ["O", 0.499, 0.9188, 0.7289], ["O", 0.8373, 0.151, 0.9599], ["O", 0.065, 0.0308, 0.889], ["O", 0.1463, 0.6869, 0.7902], ["O", 0.385, 0.6539, 0.6483], ["O", 0.3287, 0.6009, 0.8395], ["Si", 0.4424, 0.0022, 0.7498], ["Dy", 0.1976, 0.9359, 0.8699], ["Dy", 0.6602, 0.0173, 0.9353], ["O", 0.1161, 0.3673, 0.7926], ["O", 0.4841, 0.4545, 0.9555], ["O", 0.6831, 0.8222, 0.7143], ["Dy", 0.5261, 0.2081, 0.689], ["O", 0.0093, 0.0028, 0.9592], ["Si", 0.7454, 0.3148, 0.8184], ["O", 0.328, 0.2412, 0.8188], ["O", 0.0071, 0.8186, 0.7824], ["O", 0.689, 0.1633, 0.8334], ["Dy", 0.3163, 0.3773, 0.7862], ["Si", 0.2459, 0.4257, 0.7226], ["O", 0.0709, 0.7766, 0.8997], ["Dy", 0.5905, 0.846, 0.7668], ["Si", 0.8184, 0.5034, 0.6601], ["Si", 0.9893, 0.0448, 0.8591], ["O", 0.5586, 0.8268, 0.8203], ["O", 0.7574, 0.8082, 0.7751], ["Dy", 0.9528, 0.2796, 0.7601], ["Dy", 0.5102, 0.6611, 0.9293], ["O", 0.6342, 0.1473, 0.8998], ["O", 0.587, 0.4017, 0.7074], ["Dy", 0.9676, 0.825, 0.9327], ["Si", 0.1106, 0.7996, 0.8048], ["O", 0.4364, 0.4413, 0.6456], ["Dy", 0.9305, 0.3348, 0.6886], ["Si", 0.8361, 0.7229, 0.777], ["O", 0.6885, 0.8892, 0.6502], ["Si", 0.3324, 0.4904, 0.659], ["Si", 0.4056, 0.3075, 0.9361], ["Si", 0.4927, 0.1539, 0.8958], ["O", 0.2705, 0.9137, 0.7493], ["O", 0.2492, 0.962, 0.8108], ["O", 0.1486, 0.8445, 0.65], ["O", 0.1177, 0.5678, 0.8674], ["O", 0.3595, 0.1665, 0.9602], ["O", 0.4249, 0.6224, 0.785], ["O", 0.9487, 0.4824, 0.6481], ["O", 0.8429, 0.0699, 0.6929], ["O", 0.8545, 0.49, 0.9144], ["O", 0.7286, 0.2442, 0.7048], ["Dy", 0.8487, 0.2342, 0.876], ["O", 0.9622, 0.9979, 0.6493], ["O", 0.8283, 0.9077, 0.8592], ["O", 0.9847, 0.1835, 0.8522], ["O", 0.7749, 0.7697, 0.9101], ["O", 0.8575, 0.1738, 0.6459], ["O", 0.2545, 0.561, 0.7379], ["O", 0.3354, 0.8239, 0.8618], ["O", 0.7783, 0.6125, 0.8034], ["O", 0.5079, 0.2915, 0.9125], ["O", 0.6392, 0.8302, 0.9591], ["O", 0.271, 0.286, 0.9203], ["Si", 0.8392, 0.0282, 0.659], ["O", 0.193, 0.8822, 0.9603], ["Dy", 0.0422, 0.1802, 0.9297], ["Si", 0.2009, 0.8694, 0.6832], ["O", 0.6994, 0.3528, 0.9618], ["O", 0.4915, 0.16, 0.7397], ["O", 0.0548, 0.75, 0.8373], ["O", 0.8784, 0.4129, 0.8406], ["O", 0.5276, 0.5481, 0.8245], ["Si", 0.8338, 0.4878, 0.9486], ["Dy", 0.0947, 0.5099, 0.8202], ["Dy", 0.145, 0.6741, 0.7373], ["O", 0.0687, 0.8085, 0.7065], ["O", 0.8081, 0.3295, 0.7859], ["O", 0.1637, 0.1134, 0.7772], ["O", 0.831, 0.0447, 0.9044], ["O", 0.304, 0.3385, 0.7404], ["O", 0.676, 0.361, 0.649], ["Dy", 0.4921, 0.8393, 0.6839], ["O", 0.0814, 0.3079, 0.7161], ["O", 0.9521, 0.9488, 0.723], ["Si", 0.8204, 0.9745, 0.7224], ["O", 0.2698, 0.7737, 0.6922], ["Si", 0.3409, 0.0104, 0.9496], ["Si", 0.4711, 0.6594, 0.8186], ["Si", 0.755, 0.8821, 0.8912], ["O", 0.3561, 0.0209, 0.9144], ["O", 0.7233, 0.5655, 0.86], ["O", 0.8544, 0.5279, 0.6939], ["O", 0.4273, 0.1086, 0.8638]]}, "structure_after_r2scan": {"lattice_angstrom": [[9.567, 5.524, 0.0], [-9.567, 5.524, 0.0], [0.0, 0.0, 46.005]], "sites_fractional": [["Ga", 0.9987, 0.4989, 0.6086], ["Ga", 0.165, 0.8341, 0.612], ["Ga", 0.9962, 0.9979, 0.6104], ["Ga", 0.1652, 0.3383, 0.6094], ["Ga", 0.338, 0.667, 0.61], ["Ga", 0.3328, 0.1673, 0.6035], ["Ga", 0.4968, 0.4974, 0.6092], ["Ga", 0.666, 0.8384, 0.6104], ["Ga", 0.5017, 0.0025, 0.6151], ["Ga", 0.6688, 0.3349, 0.6099], ["Ga", 0.8323, 0.6683, 0.6106], ["Ga", 0.835, 0.1706, 0.6077], ["N", 0.169, 0.6683, 0.5976], ["N", 0.3342, 0.9999, 0.5971], ["N", 0.1647, 0.1678, 0.5969], ["N", 0.3332, 0.5008, 0.5941], ["N", 0.4998, 0.838, 0.5969], ["N", 0.5019, 0.333, 0.5954], ["N", 0.6647, 0.6686, 0.5974], ["N", 0.8327, 0.001, 0.5947], ["N", 0.6644, 0.1668, 0.5968], ["N", 0.8322, 0.5026, 0.595], ["N", 0.999, 0.8337, 0.5965], ["N", 0.0006, 0.3353, 0.5944], ["Ga", 0.1674, 0.667, 0.5543], ["Ga", 0.3341, 0.9979, 0.5538], ["Ga", 0.1645, 0.1668, 0.5532], ["Ga", 0.3332, 0.5006, 0.5529], ["Ga", 0.5003, 0.8345, 0.5544], ["Ga", 0.502, 0.3348, 0.5527], ["Ga", 0.6669, 0.6677, 0.5542], ["Ga", 0.8329, 0.9997, 0.5531], ["Ga", 0.6654, 0.1659, 0.5542], ["Ga", 0.8332, 0.5006, 0.5533], ["Ga", 0.9997, 0.833, 0.5541], ["Ga", 0.0, 0.3337, 0.5528], ["N", 0.0, 0.5, 0.5395], ["N", 0.1667, 0.8333, 0.5395], ["N", 0.0, 0.0, 0.5395], ["N", 0.1667, 0.3333, 0.5395], ["N", 0.3333, 0.6667, 0.5395], ["N", 0.3333, 0.1667, 0.5395], ["N", 0.5, 0.5, 0.5395], ["N", 0.6667, 0.8333, 0.5395], ["N", 0.5, 0.0, 0.5395], ["N", 0.6667, 0.3333, 0.5395], ["N", 0.8333, 0.6667, 0.5395], ["N", 0.8333, 0.1667, 0.5395], ["Ga", 0.0, 0.5, 0.497], ["Ga", 0.1667, 0.8333, 0.497], ["Ga", 0.0, 0.0, 0.497], ["Ga", 0.1667, 0.3333, 0.497], ["Ga", 0.3333, 0.6667, 0.497], ["Ga", 0.3333, 0.1667, 0.497], ["Ga", 0.5, 0.5, 0.497], ["Ga", 0.6667, 0.8333, 0.497], ["Ga", 0.5, 0.0, 0.497], ["Ga", 0.6667, 0.3333, 0.497], ["Ga", 0.8333, 0.6667, 0.497], ["Ga", 0.8333, 0.1667, 0.497], ["N", 0.1667, 0.6667, 0.4831], ["N", 0.3333, 1.0, 0.4831], ["N", 0.1667, 0.1667, 0.4831], ["N", 0.3333, 0.5, 0.4831], ["N", 0.5, 0.8333, 0.4831], ["N", 0.5, 0.3333, 0.4831], ["N", 0.6667, 0.6667, 0.4831], ["N", 0.8333, 1.0, 0.4831], ["N", 0.6667, 0.1667, 0.4831], ["N", 0.8333, 0.5, 0.4831], ["N", 0.0, 0.8333, 0.4831], ["N", 1.0, 0.3333, 0.4831], ["Ga", 0.1667, 0.6667, 0.4405], ["Ga", 0.3333, 1.0, 0.4405], ["Ga", 0.1667, 0.1667, 0.4405], ["Ga", 0.3333, 0.5, 0.4405], ["Ga", 0.5, 0.8333, 0.4405], ["Ga", 0.5, 0.3333, 0.4405], ["Ga", 0.6667, 0.6667, 0.4405], ["Ga", 0.8333, 1.0, 0.4405], ["Ga", 0.6667, 0.1667, 0.4405], ["Ga", 0.8333, 0.5, 0.4405], ["Ga", 0.0, 0.8333, 0.4405], ["Ga", 1.0, 0.3333, 0.4405], ["N", 0.0, 0.5, 0.4266], ["N", 0.1667, 0.8333, 0.4266], ["N", 0.0, 0.0, 0.4266], ["N", 0.1667, 0.3333, 0.4266], ["N", 0.3333, 0.6667, 0.4266], ["N", 0.3333, 0.1667, 0.4266], ["N", 0.5, 0.5, 0.4266], ["N", 0.6667, 0.8333, 0.4266], ["N", 0.5, 0.0, 0.4266], ["N", 0.6667, 0.3333, 0.4266], ["N", 0.8333, 0.6667, 0.4266], ["N", 0.8333, 0.1667, 0.4266], ["Ga", 0.0, 0.5, 0.3841], ["Ga", 0.1667, 0.8333, 0.3841], ["Ga", 0.0, 0.0, 0.3841], ["Ga", 0.1667, 0.3333, 0.3841], ["Ga", 0.3333, 0.6667, 0.3841], ["Ga", 0.3333, 0.1667, 0.3841], ["Ga", 0.5, 0.5, 0.3841], ["Ga", 0.6667, 0.8333, 0.3841], ["Ga", 0.5, 0.0, 0.3841], ["Ga", 0.6667, 0.3333, 0.3841], ["Ga", 0.8333, 0.6667, 0.3841], ["Ga", 0.8333, 0.1667, 0.3841], ["N", 0.1667, 0.6667, 0.3701], ["N", 0.3333, 1.0, 0.3701], ["N", 0.1667, 0.1667, 0.3701], ["N", 0.3333, 0.5, 0.3701], ["N", 0.5, 0.8333, 0.3701], ["N", 0.5, 0.3333, 0.3701], ["N", 0.6667, 0.6667, 0.3701], ["N", 0.8333, 1.0, 0.3701], ["N", 0.6667, 0.1667, 0.3701], ["N", 0.8333, 0.5, 0.3701], ["N", 0.0, 0.8333, 0.3701], ["N", 1.0, 0.3333, 0.3701], ["H", 0.3333, 1.0, 0.348], ["H", 0.1667, 0.1667, 0.348], ["H", 0.3333, 0.5, 0.348], ["H", 0.5, 0.8333, 0.348], ["H", 0.6667, 0.6667, 0.348], ["H", 0.6667, 0.1667, 0.348], ["H", 0.8333, 0.5, 0.348], ["H", 0.0, 0.8333, 0.348], ["H", 1.0, 0.3333, 0.348], ["Ga", 0.0003, 0.499, 0.0026], ["Ga", 0.1678, 0.8338, 0.0006], ["Ga", 0.9993, 0.9993, 0.9985], ["Ga", 0.1648, 0.3379, 0.999], ["Ga", 0.3381, 0.6652, 0.9974], ["Ga", 0.3337, 0.1678, 0.0026], ["Ga", 0.4974, 0.4912, 0.9977], ["Ga", 0.6659, 0.8336, 0.9986], ["Ga", 0.4998, 0.9987, 0.003], ["Ga", 0.6716, 0.3324, 0.0009], ["Ga", 0.8332, 0.6619, 0.0005], ["Ga", 0.8376, 0.1658, 0.9989], ["N", 0.1717, 0.6685, 0.0131], ["N", 0.3325, 0.0008, 0.0151], ["N", 0.1667, 0.1687, 0.013], ["N", 0.3372, 0.4987, 0.0132], ["N", 0.4991, 0.8316, 0.0142], ["N", 0.5028, 0.3319, 0.0138], ["N", 0.6639, 0.662, 0.0116], ["N", 0.8335, 0.9962, 0.0139], ["N", 0.6687, 0.1648, 0.0141], ["N", 0.8341, 0.4998, 0.0159], ["N", 0.9998, 0.8315, 0.0133], ["N", 0.9984, 0.3323, 0.0151], ["Ga", 0.1684, 0.6673, 0.0559], ["Ga", 0.3331, 0.9999, 0.0572], ["Ga", 0.1657, 0.1672, 0.0559], ["Ga", 0.3339, 0.4999, 0.0556], ["Ga", 0.4996, 0.8321, 0.0563], ["Ga", 0.501, 0.3343, 0.0565], ["Ga", 0.6657, 0.666, 0.0553], ["Ga", 0.8332, 0.9994, 0.0558], ["Ga", 0.6681, 0.1669, 0.0564], ["Ga", 0.8335, 0.5003, 0.0573], ["Ga", 0.9998, 0.8334, 0.056], ["Ga", 0.9995, 0.3325, 0.0567], ["N", 0.0, 0.5, 0.0704], ["N", 0.1667, 0.8333, 0.0704], ["N", 0.0, 0.0, 0.0704], ["N", 0.1667, 0.3333, 0.0704], ["N", 0.3333, 0.6667, 0.0704], ["N", 0.3333, 0.1667, 0.0704], ["N", 0.5, 0.5, 0.0704], ["N", 0.6667, 0.8333, 0.0704], ["N", 0.5, 0.0, 0.0704], ["N", 0.6667, 0.3333, 0.0704], ["N", 0.8333, 0.6667, 0.0704], ["N", 0.8333, 0.1667, 0.0704], ["Ga", 0.0, 0.5, 0.1129], ["Ga", 0.1667, 0.8333, 0.1129], ["Ga", 0.0, 0.0, 0.1129], ["Ga", 0.1667, 0.3333, 0.1129], ["Ga", 0.3333, 0.6667, 0.1129], ["Ga", 0.3333, 0.1667, 0.1129], ["Ga", 0.5, 0.5, 0.1129], ["Ga", 0.6667, 0.8333, 0.1129], ["Ga", 0.5, 0.0, 0.1129], ["Ga", 0.6667, 0.3333, 0.1129], ["Ga", 0.8333, 0.6667, 0.1129], ["Ga", 0.8333, 0.1667, 0.1129], ["N", 0.1667, 0.6667, 0.1268], ["N", 0.3333, 1.0, 0.1268], ["N", 0.1667, 0.1667, 0.1268], ["N", 0.3333, 0.5, 0.1268], ["N", 0.5, 0.8333, 0.1268], ["N", 0.5, 0.3333, 0.1268], ["N", 0.6667, 0.6667, 0.1268], ["N", 0.8333, 1.0, 0.1268], ["N", 0.6667, 0.1667, 0.1268], ["N", 0.8333, 0.5, 0.1268], ["N", 0.0, 0.8333, 0.1268], ["N", 1.0, 0.3333, 0.1268], ["Ga", 0.1667, 0.6667, 0.1694], ["Ga", 0.3333, 1.0, 0.1694], ["Ga", 0.1667, 0.1667, 0.1694], ["Ga", 0.3333, 0.5, 0.1694], ["Ga", 0.5, 0.8333, 0.1694], ["Ga", 0.5, 0.3333, 0.1694], ["Ga", 0.6667, 0.6667, 0.1694], ["Ga", 0.8333, 1.0, 0.1694], ["Ga", 0.6667, 0.1667, 0.1694], ["Ga", 0.8333, 0.5, 0.1694], ["Ga", 0.0, 0.8333, 0.1694], ["Ga", 1.0, 0.3333, 0.1694], ["N", 0.0, 0.5, 0.1833], ["N", 0.1667, 0.8333, 0.1833], ["N", 0.0, 0.0, 0.1833], ["N", 0.1667, 0.3333, 0.1833], ["N", 0.3333, 0.6667, 0.1833], ["N", 0.3333, 0.1667, 0.1833], ["N", 0.5, 0.5, 0.1833], ["N", 0.6667, 0.8333, 0.1833], ["N", 0.5, 0.0, 0.1833], ["N", 0.6667, 0.3333, 0.1833], ["N", 0.8333, 0.6667, 0.1833], ["N", 0.8333, 0.1667, 0.1833], ["Ga", 0.0, 0.5, 0.2258], ["Ga", 0.1667, 0.8333, 0.2258], ["Ga", 0.0, 0.0, 0.2258], ["Ga", 0.1667, 0.3333, 0.2258], ["Ga", 0.3333, 0.6667, 0.2258], ["Ga", 0.3333, 0.1667, 0.2258], ["Ga", 0.5, 0.5, 0.2258], ["Ga", 0.6667, 0.8333, 0.2258], ["Ga", 0.5, 0.0, 0.2258], ["Ga", 0.6667, 0.3333, 0.2258], ["Ga", 0.8333, 0.6667, 0.2258], ["Ga", 0.8333, 0.1667, 0.2258], ["N", 0.1667, 0.6667, 0.2397], ["N", 0.3333, 1.0, 0.2397], ["N", 0.1667, 0.1667, 0.2397], ["N", 0.3333, 0.5, 0.2397], ["N", 0.5, 0.8333, 0.2397], ["N", 0.5, 0.3333, 0.2397], ["N", 0.6667, 0.6667, 0.2397], ["N", 0.8333, 1.0, 0.2397], ["N", 0.6667, 0.1667, 0.2397], ["N", 0.8333, 0.5, 0.2397], ["N", 0.0, 0.8333, 0.2397], ["N", 1.0, 0.3333, 0.2397], ["H", 0.3333, 1.0, 0.2619], ["H", 0.1667, 0.1667, 0.2619], ["H", 0.3333, 0.5, 0.2619], ["H", 0.5, 0.8333, 0.2619], ["H", 0.6667, 0.6667, 0.2619], ["H", 0.6667, 0.1667, 0.2619], ["H", 0.8333, 0.5, 0.2619], ["H", 0.0, 0.8333, 0.2619], ["H", 1.0, 0.3333, 0.2619], ["O", 0.1759, 0.3806, 0.6482], ["O", 0.4966, 0.0022, 0.6545], ["O", 0.638, 0.3585, 0.8164], ["Dy", 0.7988, 0.668, 0.708], ["O", 0.8453, 0.6104, 0.7507], ["Si", 0.2903, 0.6549, 0.8696], ["O", 0.9861, 0.5111, 0.9628], ["O", 0.3429, 0.6494, 0.9581], ["Dy", 0.9283, 0.5887, 0.8724], ["O", 0.7941, 0.0309, 0.7504], ["O", 0.8446, 0.6384, 0.9601], ["O", 0.0069, 0.3289, 0.9079], ["Dy", 0.1423, 0.5119, 0.9313], ["O", 0.4776, 0.0034, 0.9622], ["Dy", 0.1529, 0.0091, 0.7344], ["O", 0.9524, 0.4203, 0.7363], ["Dy", 0.4879, 0.9739, 0.8289], ["O", 0.5932, 0.8365, 0.8972], ["Si", 0.2075, 0.0841, 0.8094], ["O", 0.3399, 0.489, 0.694], ["Si", 0.6667, 0.512, 0.8291], ["O", 0.4967, 0.9737, 0.7815], ["O", 0.0881, 0.0114, 0.8356], ["O", 0.8231, 0.6366, 0.6506], ["O", 0.2839, 0.031, 0.6934], ["O", 0.1412, 0.3549, 0.9609], ["O", 0.3322, 0.6151, 0.9], ["Dy", 0.7326, 0.3691, 0.7418], ["O", 0.4945, 0.9117, 0.7291], ["O", 0.8395, 0.1481, 0.9601], ["O", 0.0615, 0.0121, 0.8907], ["O", 0.1393, 0.6773, 0.7883], ["O", 0.3801, 0.6507, 0.649], ["O", 0.3359, 0.5936, 0.8401], ["Si", 0.4376, 0.9938, 0.75], ["Dy", 0.2029, 0.9256, 0.8691], ["Dy", 0.662, 0.0167, 0.9353], ["O", 0.1175, 0.3557, 0.7937], ["O", 0.4836, 0.4504, 0.9556], ["O", 0.6605, 0.8046, 0.7143], ["Dy", 0.5244, 0.2212, 0.6916], ["O", 0.01, 0.998, 0.9591], ["Si", 0.7512, 0.303, 0.8178], ["O", 0.3316, 0.2318, 0.8187], ["O", 0.0067, 0.8196, 0.783], ["O", 0.6912, 0.1549, 0.8344], ["Dy", 0.318, 0.3689, 0.7867], ["Si", 0.2424, 0.4193, 0.7229], ["O", 0.0766, 0.7668, 0.8991], ["Dy", 0.5795, 0.8267, 0.7653], ["Si", 0.829, 0.4977, 0.6604], ["Si", 0.9926, 0.0337, 0.8604], ["O", 0.5636, 0.8182, 0.8196], ["O", 0.7374, 0.7635, 0.7701], ["Dy", 0.9594, 0.2549, 0.7608], ["Dy", 0.5115, 0.6592, 0.9297], ["O", 0.6381, 0.1469, 0.8999], ["O", 0.622, 0.4341, 0.7107], ["Dy", 0.9723, 0.8254, 0.9304], ["Si", 0.1119, 0.7938, 0.8039], ["O", 0.4462, 0.4484, 0.6469], ["Dy", 0.9249, 0.3228, 0.6896], ["Si", 0.8381, 0.7052, 0.7776], ["O", 0.6876, 0.8838, 0.6503], ["Si", 0.3336, 0.4886, 0.6596], ["Si", 0.4066, 0.3043, 0.9358], ["Si", 0.4954, 0.1506, 0.8952], ["O", 0.266, 0.9048, 0.7498], ["O", 0.2504, 0.9545, 0.8103], ["O", 0.151, 0.8454, 0.6503], ["O", 0.1217, 0.5572, 0.8668], ["O", 0.3611, 0.1637, 0.96], ["O", 0.4201, 0.6096, 0.7859], ["O", 0.9524, 0.4707, 0.6472], ["O", 0.8369, 0.054, 0.6939], ["O", 0.8606, 0.4916, 0.9145], ["O", 0.716, 0.2333, 0.7044], ["Dy", 0.8531, 0.2282, 0.8758], ["O", 0.9653, 0.9987, 0.6494], ["O", 0.8292, 0.9, 0.8599], ["O", 0.9923, 0.175, 0.8545], ["O", 0.7708, 0.7642, 0.9109], ["O", 0.8548, 0.1672, 0.6473], ["O", 0.2424, 0.5515, 0.7377], ["O", 0.3382, 0.8156, 0.8615], ["O", 0.7921, 0.6156, 0.8072], ["O", 0.5074, 0.2869, 0.9122], ["O", 0.6376, 0.8301, 0.9595], ["O", 0.2705, 0.2813, 0.9205], ["Si", 0.8382, 0.0207, 0.6596], ["O", 0.1953, 0.8802, 0.9601], ["Dy", 0.0437, 0.1765, 0.9299], ["Si", 0.1949, 0.8629, 0.6841], ["O", 0.7031, 0.3563, 0.9619], ["O", 0.4956, 0.156, 0.7406], ["O", 0.062, 0.7414, 0.8367], ["O", 0.8864, 0.4044, 0.8391], ["O", 0.5353, 0.5413, 0.8247], ["Si", 0.8385, 0.4903, 0.9485], ["Dy", 0.1036, 0.5081, 0.8191], ["Dy", 0.1246, 0.6577, 0.7361], ["O", 0.0605, 0.795, 0.7069], ["O", 0.8088, 0.3041, 0.7854], ["O", 0.1576, 0.1055, 0.7778], ["O", 0.8325, 0.0402, 0.9047], ["O", 0.3068, 0.3397, 0.7411], ["O", 0.6797, 0.3578, 0.6503], ["Dy", 0.4882, 0.8391, 0.6841], ["O", 0.0807, 0.2941, 0.716], ["O", 0.9284, 0.9124, 0.7233], ["Si", 0.8055, 0.9495, 0.7222], ["O", 0.2663, 0.7689, 0.6927], ["Si", 0.3432, 0.0079, 0.9492], ["Si", 0.4765, 0.6505, 0.8189], ["Si", 0.754, 0.8773, 0.8917], ["O", 0.3594, 0.0173, 0.9142], ["O", 0.7187, 0.5356, 0.8614], ["O", 0.875, 0.517, 0.6938], ["O", 0.4303, 0.102, 0.8633]]}, "definitions": "The barrier for holes is the channel's valence edge less the insulator's, and that for electrons is the insulator's conduction edge less the channel's. By our own rule, the glass's valence edge passes over one filled level for every 20 anions, which in oxides usually puts it 0.2 to 0.7 eV under the highest, and with nitrogen can put it further. Its conduction edge passes over up to as many empty levels that are spread over fewer than ten atoms.", "run_times": ["r²SCAN and HSE06 on the channel's crystal in our DFT code (4 atoms): 11 s on 16 vCPUs (Intel Xeon).", "melt, quench and vibrations of the glass with PET-MAD, 6 runs (110 atoms): 1,764 to 3,794 s each on 4 vCPUs (AMD EPYC).", "r²SCAN relaxation of the glass in our DFT code, 6 runs (110 atoms): 126 to 556 s each on 16 vCPUs (AMD EPYC, Intel Xeon).", "levels of the glass in our DFT code, once with HSE06 and twice with dielectric-dependent PBE0, 6 runs (110 atoms): 210 to 660 s each on 16 vCPUs (AMD EPYC, Intel Xeon).", "melt and quench of the insulator on the channel with PET-MAD, 10 runs (287 atoms): 1,273 to 1,642 s each on 16 vCPUs (AMD EPYC, Intel Xeon).", "r²SCAN relaxation of the stack in our DFT code, 10 runs (377 atoms): 651 to 1,443 s each on 16 vCPUs (Intel Xeon)."]}